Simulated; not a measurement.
{"material": "amorphous Zr₀.₆Hf₀.₄O₂ on GaN", "family": "amorphous insulators on GaN and silicon carbide", "design": {"channel": "GaN", "host": "Zr", "guest": "Hf", "share": 0.4, "nitrogen": 0}, "what": "one periodic stack of amorphous Zr₀.₆Hf₀.₄O₂ and GaN(0001), with two interfaces", "formula": "Ga120Hf14Zr21H18N120O79", "method": "Quenched from the melt with the learned potential PET-MAD, and partly relaxed in r²SCAN with the channel's inner planes held. The barriers use this stack's line-up, HSE06 edges for the channel, and dielectric-dependent PBE0 edges for the vibrating glass. The channel is two mirrored halves, whose backs are capped with hydrogen and face each other across a gap.", "check_against_measurements": {"summary": "Barriers for holes were compared with 18 photoemission values from three groups, mostly of simple oxides on GaN. A change of insulator within one group's values was 0.63 eV off, against 1.03 eV for predicting no change, but among the metal oxides alone it was hardly better than predicting no change. Barriers for electrons failed the same check (1.6 eV off, no better than no change), and oxynitrides, the interface's own dipole and the other properties are unchecked.", "properties": {"barrier for holes": {"bar": "missed, with an error in a change of 0.63 eV, where 0.5 was allowed and predicting no change gives 1.03", "least_change_taken_as_resolved": "0.65 eV"}}, "failed": {"barrier for electrons": "an error in a change of 1.63 eV, against a bar of 0.50 and 1.60 for predicting no change"}}, "known_limit": "Against 12 measured cases on GaN and SiC, ten of this method's conduction edges were within about 0.8 eV, as often high as low. MgO's was about 3 eV too low, and that of an oxide of Al and Ti 1.5 eV too high. So a change in the barrier for electrons between insulators was no better than predicting none.", "caveats": ["By our own rule, a cell is partly crystallised if its cations' strongest Bragg peak is over half a perfect crystal's. Glassy ones have 0.15 to 0.4 of it, and some lie between.", "The hybrid's gaps of these glasses can miss those of real films by about 2 eV either way. Silica's is 9.9 eV against a measured 8.9 (Afanas'ev and Stesmans, 2000), and MgO's barriers on GaN are 2.3 eV for holes and 0.1 for electrons, against a measured 1.2 and 2.8 (Supardan and colleagues, 2019)."], "against_photoemission": "This very pair wasn't compared. In the check's ZrO₂ on GaN, the insulator's conduction edge over the channel's valence edge is 0.32 eV below one group's measured value, and the barrier for holes is 0.75 eV above one group's measured value. This design may miss by another amount.", "quench_ps": 13.8, "partly_crystallised": false, "strongest_bragg_peak_of_the_cations": 0.184, "barriers_ev": {"electrons": 1.598, "holes": 0.88}, "r2scan_gap_at_one_k_point_ev": 2.193, "largest_force_left_ev_angstrom": 0.067, "structure_from_learned_potential": {"lattice_angstrom": [[9.567, 5.524, 0.0], [-9.567, 5.524, 0.0], [0.0, 0.0, 45.397]], "sites_fractional": [["Ga", 0.9997, 0.4996, 0.6185], ["Ga", 0.163, 0.8326, 0.6172], ["Ga", 0.9978, 0.0012, 0.6185], ["Ga", 0.1641, 0.3301, 0.6161], ["Ga", 0.3273, 0.6618, 0.6205], ["Ga", 0.3298, 0.1629, 0.6185], ["Ga", 0.496, 0.498, 0.6178], ["Ga", 0.6644, 0.8336, 0.6189], ["Ga", 0.499, 0.9996, 0.6193], ["Ga", 0.6594, 0.3311, 0.6189], ["Ga", 0.8323, 0.668, 0.6189], ["Ga", 0.8334, 0.1708, 0.6161], ["N", 0.1646, 0.6657, 0.6044], ["N", 0.3325, 0.9963, 0.6041], ["N", 0.1653, 0.1633, 0.6036], ["N", 0.3321, 0.5012, 0.604], ["N", 0.4958, 0.83, 0.6059], ["N", 0.496, 0.332, 0.6041], ["N", 0.6658, 0.6684, 0.6047], ["N", 0.8294, 0.9998, 0.6043], ["N", 0.6624, 0.1666, 0.604], ["N", 0.8297, 0.4989, 0.6056], ["N", 0.9968, 0.8324, 0.6038], ["N", 0.9983, 0.335, 0.6028], ["Ga", 0.1668, 0.6664, 0.5612], ["Ga", 0.3335, 0.9995, 0.5611], ["Ga", 0.1667, 0.1658, 0.5608], ["Ga", 0.3336, 0.5009, 0.561], ["Ga", 0.4991, 0.8326, 0.5618], ["Ga", 0.4995, 0.333, 0.5611], ["Ga", 0.6669, 0.6672, 0.5613], ["Ga", 0.8329, 0.9996, 0.561], ["Ga", 0.6655, 0.1666, 0.5609], ["Ga", 0.8329, 0.4999, 0.5616], ["Ga", 0.9995, 0.8331, 0.5609], ["Ga", 0.9999, 0.334, 0.5603], ["N", 0.0, 0.5, 0.5467], ["N", 0.1667, 0.8333, 0.5467], ["N", 0.0, 0.0, 0.5467], ["N", 0.1667, 0.3333, 0.5467], ["N", 0.3333, 0.6667, 0.5467], ["N", 0.3333, 0.1667, 0.5467], ["N", 0.5, 0.5, 0.5467], ["N", 0.6667, 0.8333, 0.5467], ["N", 0.5, 0.0, 0.5467], ["N", 0.6667, 0.3333, 0.5467], ["N", 0.8333, 0.6667, 0.5467], ["N", 0.8333, 0.1667, 0.5467], ["Ga", 0.0, 0.5, 0.5036], ["Ga", 0.1667, 0.8333, 0.5036], ["Ga", 0.0, 0.0, 0.5036], ["Ga", 0.1667, 0.3333, 0.5036], ["Ga", 0.3333, 0.6667, 0.5036], ["Ga", 0.3333, 0.1667, 0.5036], ["Ga", 0.5, 0.5, 0.5036], ["Ga", 0.6667, 0.8333, 0.5036], ["Ga", 0.5, 0.0, 0.5036], ["Ga", 0.6667, 0.3333, 0.5036], ["Ga", 0.8333, 0.6667, 0.5036], ["Ga", 0.8333, 0.1667, 0.5036], ["N", 0.1667, 0.6667, 0.4895], ["N", 0.3333, 1.0, 0.4895], ["N", 0.1667, 0.1667, 0.4895], ["N", 0.3333, 0.5, 0.4895], ["N", 0.5, 0.8333, 0.4895], ["N", 0.5, 0.3333, 0.4895], ["N", 0.6667, 0.6667, 0.4895], ["N", 0.8333, 1.0, 0.4895], ["N", 0.6667, 0.1667, 0.4895], ["N", 0.8333, 0.5, 0.4895], ["N", 0.0, 0.8333, 0.4895], ["N", 1.0, 0.3333, 0.4895], ["Ga", 0.1667, 0.6667, 0.4464], ["Ga", 0.3333, 1.0, 0.4464], ["Ga", 0.1667, 0.1667, 0.4464], ["Ga", 0.3333, 0.5, 0.4464], ["Ga", 0.5, 0.8333, 0.4464], ["Ga", 0.5, 0.3333, 0.4464], ["Ga", 0.6667, 0.6667, 0.4464], ["Ga", 0.8333, 1.0, 0.4464], ["Ga", 0.6667, 0.1667, 0.4464], ["Ga", 0.8333, 0.5, 0.4464], ["Ga", 0.0, 0.8333, 0.4464], ["Ga", 1.0, 0.3333, 0.4464], ["N", 0.0, 0.5, 0.4323], ["N", 0.1667, 0.8333, 0.4323], ["N", 0.0, 0.0, 0.4323], ["N", 0.1667, 0.3333, 0.4323], ["N", 0.3333, 0.6667, 0.4323], ["N", 0.3333, 0.1667, 0.4323], ["N", 0.5, 0.5, 0.4323], ["N", 0.6667, 0.8333, 0.4323], ["N", 0.5, 0.0, 0.4323], ["N", 0.6667, 0.3333, 0.4323], ["N", 0.8333, 0.6667, 0.4323], ["N", 0.8333, 0.1667, 0.4323], ["Ga", 0.0, 0.5, 0.3892], ["Ga", 0.1667, 0.8333, 0.3892], ["Ga", 0.0, 0.0, 0.3892], ["Ga", 0.1667, 0.3333, 0.3892], ["Ga", 0.3333, 0.6667, 0.3892], ["Ga", 0.3333, 0.1667, 0.3892], ["Ga", 0.5, 0.5, 0.3892], ["Ga", 0.6667, 0.8333, 0.3892], ["Ga", 0.5, 0.0, 0.3892], ["Ga", 0.6667, 0.3333, 0.3892], ["Ga", 0.8333, 0.6667, 0.3892], ["Ga", 0.8333, 0.1667, 0.3892], ["N", 0.1667, 0.6667, 0.3751], ["N", 0.3333, 1.0, 0.3751], ["N", 0.1667, 0.1667, 0.3751], ["N", 0.3333, 0.5, 0.3751], ["N", 0.5, 0.8333, 0.3751], ["N", 0.5, 0.3333, 0.3751], ["N", 0.6667, 0.6667, 0.3751], ["N", 0.8333, 1.0, 0.3751], ["N", 0.6667, 0.1667, 0.3751], ["N", 0.8333, 0.5, 0.3751], ["N", 0.0, 0.8333, 0.3751], ["N", 1.0, 0.3333, 0.3751], ["H", 0.3333, 1.0, 0.3526], ["H", 0.1667, 0.1667, 0.3526], ["H", 0.3333, 0.5, 0.3526], ["H", 0.5, 0.8333, 0.3526], ["H", 0.6667, 0.6667, 0.3526], ["H", 0.6667, 0.1667, 0.3526], ["H", 0.8333, 0.5, 0.3526], ["H", 0.0, 0.8333, 0.3526], ["H", 1.0, 0.3333, 0.3526], ["Ga", 0.0039, 0.5077, 0.9973], ["Ga", 0.1741, 0.8426, 0.9993], ["Ga", 0.0022, 0.0075, 0.9994], ["Ga", 0.1721, 0.3356, 0.9988], ["Ga", 0.3326, 0.6679, 0.0016], ["Ga", 0.3348, 0.1689, 0.0021], ["Ga", 0.5025, 0.5037, 0.001], ["Ga", 0.6617, 0.8304, 0.0016], ["Ga", 0.4997, 0.0006, 0.0041], ["Ga", 0.668, 0.343, 0.9977], ["Ga", 0.8356, 0.6711, 0.999], ["Ga", 0.8358, 0.175, 0.0015], ["N", 0.1666, 0.6728, 0.0135], ["N", 0.3346, 0.0038, 0.0158], ["N", 0.1678, 0.169, 0.0147], ["N", 0.3348, 0.5005, 0.0146], ["N", 0.4987, 0.8328, 0.0163], ["N", 0.5027, 0.3372, 0.0143], ["N", 0.6702, 0.669, 0.0143], ["N", 0.8316, 0.0025, 0.0133], ["N", 0.6678, 0.1753, 0.0139], ["N", 0.8359, 0.5051, 0.013], ["N", 0.0022, 0.8381, 0.0126], ["N", 0.0063, 0.3406, 0.0128], ["Ga", 0.166, 0.6673, 0.0567], ["Ga", 0.3326, 0.9999, 0.0582], ["Ga", 0.1666, 0.1671, 0.0574], ["Ga", 0.3333, 0.4994, 0.0573], ["Ga", 0.4996, 0.8325, 0.0584], ["Ga", 0.5012, 0.334, 0.0572], ["Ga", 0.6675, 0.6667, 0.0574], ["Ga", 0.8334, 0.0002, 0.057], ["Ga", 0.6673, 0.169, 0.0572], ["Ga", 0.8339, 0.5006, 0.0563], ["Ga", 0.0004, 0.8338, 0.0564], ["Ga", 0.002, 0.3355, 0.0565], ["N", 0.0, 0.5, 0.0713], ["N", 0.1667, 0.8333, 0.0713], ["N", 0.0, 0.0, 0.0713], ["N", 0.1667, 0.3333, 0.0713], ["N", 0.3333, 0.6667, 0.0713], ["N", 0.3333, 0.1667, 0.0713], ["N", 0.5, 0.5, 0.0713], ["N", 0.6667, 0.8333, 0.0713], ["N", 0.5, 0.0, 0.0713], ["N", 0.6667, 0.3333, 0.0713], ["N", 0.8333, 0.6667, 0.0713], ["N", 0.8333, 0.1667, 0.0713], ["Ga", 0.0, 0.5, 0.1144], ["Ga", 0.1667, 0.8333, 0.1144], ["Ga", 0.0, 0.0, 0.1144], ["Ga", 0.1667, 0.3333, 0.1144], ["Ga", 0.3333, 0.6667, 0.1144], ["Ga", 0.3333, 0.1667, 0.1144], ["Ga", 0.5, 0.5, 0.1144], ["Ga", 0.6667, 0.8333, 0.1144], ["Ga", 0.5, 0.0, 0.1144], ["Ga", 0.6667, 0.3333, 0.1144], ["Ga", 0.8333, 0.6667, 0.1144], ["Ga", 0.8333, 0.1667, 0.1144], ["N", 0.1667, 0.6667, 0.1285], ["N", 0.3333, 1.0, 0.1285], ["N", 0.1667, 0.1667, 0.1285], ["N", 0.3333, 0.5, 0.1285], ["N", 0.5, 0.8333, 0.1285], ["N", 0.5, 0.3333, 0.1285], ["N", 0.6667, 0.6667, 0.1285], ["N", 0.8333, 1.0, 0.1285], ["N", 0.6667, 0.1667, 0.1285], ["N", 0.8333, 0.5, 0.1285], ["N", 0.0, 0.8333, 0.1285], ["N", 1.0, 0.3333, 0.1285], ["Ga", 0.1667, 0.6667, 0.1716], ["Ga", 0.3333, 1.0, 0.1716], ["Ga", 0.1667, 0.1667, 0.1716], ["Ga", 0.3333, 0.5, 0.1716], ["Ga", 0.5, 0.8333, 0.1716], ["Ga", 0.5, 0.3333, 0.1716], ["Ga", 0.6667, 0.6667, 0.1716], ["Ga", 0.8333, 1.0, 0.1716], ["Ga", 0.6667, 0.1667, 0.1716], ["Ga", 0.8333, 0.5, 0.1716], ["Ga", 0.0, 0.8333, 0.1716], ["Ga", 1.0, 0.3333, 0.1716], ["N", 0.0, 0.5, 0.1857], ["N", 0.1667, 0.8333, 0.1857], ["N", 0.0, 0.0, 0.1857], ["N", 0.1667, 0.3333, 0.1857], ["N", 0.3333, 0.6667, 0.1857], ["N", 0.3333, 0.1667, 0.1857], ["N", 0.5, 0.5, 0.1857], ["N", 0.6667, 0.8333, 0.1857], ["N", 0.5, 0.0, 0.1857], ["N", 0.6667, 0.3333, 0.1857], ["N", 0.8333, 0.6667, 0.1857], ["N", 0.8333, 0.1667, 0.1857], ["Ga", 0.0, 0.5, 0.2288], ["Ga", 0.1667, 0.8333, 0.2288], ["Ga", 0.0, 0.0, 0.2288], ["Ga", 0.1667, 0.3333, 0.2288], ["Ga", 0.3333, 0.6667, 0.2288], ["Ga", 0.3333, 0.1667, 0.2288], ["Ga", 0.5, 0.5, 0.2288], ["Ga", 0.6667, 0.8333, 0.2288], ["Ga", 0.5, 0.0, 0.2288], ["Ga", 0.6667, 0.3333, 0.2288], ["Ga", 0.8333, 0.6667, 0.2288], ["Ga", 0.8333, 0.1667, 0.2288], ["N", 0.1667, 0.6667, 0.2429], ["N", 0.3333, 1.0, 0.2429], ["N", 0.1667, 0.1667, 0.2429], ["N", 0.3333, 0.5, 0.2429], ["N", 0.5, 0.8333, 0.2429], ["N", 0.5, 0.3333, 0.2429], ["N", 0.6667, 0.6667, 0.2429], ["N", 0.8333, 1.0, 0.2429], ["N", 0.6667, 0.1667, 0.2429], ["N", 0.8333, 0.5, 0.2429], ["N", 0.0, 0.8333, 0.2429], ["N", 1.0, 0.3333, 0.2429], ["H", 0.3333, 1.0, 0.2654], ["H", 0.1667, 0.1667, 0.2654], ["H", 0.3333, 0.5, 0.2654], ["H", 0.5, 0.8333, 0.2654], ["H", 0.6667, 0.6667, 0.2654], ["H", 0.6667, 0.1667, 0.2654], ["H", 0.8333, 0.5, 0.2654], ["H", 0.0, 0.8333, 0.2654], ["H", 1.0, 0.3333, 0.2654], ["O", 0.9603, 0.3285, 0.7063], ["O", 0.8483, 0.5181, 0.911], ["Hf", 0.4079, 0.0555, 0.9332], ["O", 0.5115, 0.5084, 0.9597], ["O", 0.6963, 0.3282, 0.8328], ["Hf", 0.5719, 0.5806, 0.8636], ["O", 0.3584, 0.1757, 0.9614], ["Zr", 0.4743, 0.8766, 0.8694], ["O", 0.2319, 0.8245, 0.7645], ["O", 0.6384, 0.4382, 0.8821], ["O", 0.1916, 0.6168, 0.7167], ["O", 0.2852, 0.419, 0.7115], ["O", 0.2617, 0.1048, 0.8586], ["O", 0.9992, 0.4956, 0.6598], ["Hf", 0.0008, 0.8547, 0.6843], ["O", 0.1925, 0.8871, 0.9585], ["O", 0.5165, 0.001, 0.6614], ["O", 0.0987, 0.9845, 0.7722], ["O", 0.6503, 0.3187, 0.6608], ["O", 0.8192, 0.7868, 0.7752], ["Zr", 0.1902, 0.2711, 0.8575], ["O", 0.8279, 0.0121, 0.9181], ["Zr", 0.3623, 0.329, 0.9343], ["O", 0.0312, 0.5215, 0.874], ["O", 0.6823, 0.3822, 0.9564], ["O", 0.5396, 0.0766, 0.8543], ["Hf", 0.695, 0.557, 0.9262], ["O", 0.6941, 0.1893, 0.7729], ["Hf", 0.8553, 0.9362, 0.878], ["Hf", 0.9187, 0.7476, 0.8117], ["O", 0.9466, 0.8685, 0.85], ["Zr", 0.0964, 0.5802, 0.9163], ["O", 0.4386, 0.2265, 0.8199], ["O", 0.4924, 0.5242, 0.9092], ["O", 0.9853, 0.9838, 0.6582], ["Hf", 0.1001, 0.3365, 0.7918], ["O", 0.9285, 0.6318, 0.7731], ["Zr", 0.2552, 0.7808, 0.6888], ["O", 0.9731, 0.6133, 0.8309], ["O", 0.9987, 0.3499, 0.92], ["O", 0.0111, 0.0176, 0.9586], ["Zr", 0.7705, 0.1783, 0.8469], ["Zr", 0.8021, 0.3255, 0.929], ["O", 0.8239, 0.5036, 0.7175], ["O", 0.1898, 0.3094, 0.9586], ["O", 0.0468, 0.9729, 0.9023], ["Zr", 0.1581, 0.4477, 0.6862], ["O", 0.8252, 0.1789, 0.6569], ["Hf", 0.0197, 0.855, 0.9374], ["Hf", 0.7674, 0.6073, 0.7456], ["O", 0.3774, 0.9655, 0.7096], ["O", 0.4892, 0.9789, 0.9641], ["Zr", 0.9293, 0.9634, 0.747], ["O", 0.1447, 0.8244, 0.6585], ["Hf", 0.4915, 0.2411, 0.8626], ["Zr", 0.6525, 0.661, 0.6817], ["O", 0.8378, 0.6971, 0.9567], ["Zr", 0.8436, 0.2137, 0.744], ["O", 0.9855, 0.1525, 0.8751], ["Zr", 0.399, 0.3831, 0.7375], ["Zr", 0.8311, 0.384, 0.6855], ["Hf", 0.4817, 0.1556, 0.686], ["O", 0.1328, 0.1816, 0.8172], ["Zr", 0.4466, 0.6662, 0.9317], ["O", 0.105, 0.791, 0.7146], ["O", 0.5326, 0.8586, 0.911], ["O", 0.6584, 0.8357, 0.6631], ["O", 0.5154, 0.5158, 0.658], ["O", 0.173, 0.5684, 0.7934], ["O", 0.3493, 0.1427, 0.6575], ["O", 0.1921, 0.4319, 0.8374], ["O", 0.62, 0.8118, 0.9614], ["O", 0.3376, 0.9478, 0.8966], ["Hf", 0.8272, 0.486, 0.862], ["O", 0.6067, 0.4341, 0.7665], ["O", 0.3815, 0.1132, 0.7724], ["O", 0.2136, 0.2789, 0.904], ["O", 0.0745, 0.7548, 0.9054], ["O", 0.7394, 0.615, 0.8368], ["O", 0.4333, 0.2244, 0.9082], ["O", 0.8234, 0.1785, 0.9604], ["O", 0.6183, 0.1371, 0.9224], ["O", 0.7919, 0.2961, 0.8818], ["O", 0.997, 0.3927, 0.7614], ["O", 0.4991, 0.7091, 0.8577], ["O", 0.3122, 0.6384, 0.9621], ["O", 0.2767, 0.3544, 0.7718], ["Zr", 0.2363, 0.0803, 0.8066], ["Zr", 0.1558, 0.898, 0.8689], ["O", 0.7099, 0.9746, 0.8586], ["O", 0.682, 0.1836, 0.7069], ["O", 0.828, 0.6809, 0.6611], ["O", 0.9576, 0.1424, 0.7672], ["O", 0.7427, 0.7224, 0.8977], ["Zr", 0.5789, 0.2648, 0.7876], ["Hf", 0.2411, 0.9814, 0.7401], ["Hf", 0.6662, 0.9944, 0.9413], ["O", 0.7951, 0.0194, 0.7215], ["O", 0.4116, 0.3868, 0.8567], ["O", 0.0842, 0.0098, 0.7173], ["O", 0.1392, 0.883, 0.8223], ["O", 0.1551, 0.3304, 0.6554], ["O", 0.297, 0.6514, 0.6619], ["Zr", 0.1023, 0.6273, 0.7565], ["O", 0.2758, 0.7865, 0.8523], ["O", 0.3983, 0.2133, 0.7197], ["O", 0.9919, 0.5175, 0.9572], ["Zr", 0.7039, 0.0304, 0.6824], ["Zr", 0.1527, 0.5943, 0.8367], ["Zr", 0.0255, 0.1852, 0.9251], ["O", 0.9267, 0.2725, 0.8205], ["O", 0.8346, 0.778, 0.7152], ["O", 0.5813, 0.5684, 0.7222], ["O", 0.2858, 0.625, 0.9048]]}, "structure_after_r2scan": {"lattice_angstrom": [[9.567, 5.524, 0.0], [-9.567, 5.524, 0.0], [0.0, 0.0, 45.397]], "sites_fractional": [["Ga", 0.0006, 0.4986, 0.6185], ["Ga", 0.1639, 0.8316, 0.617], ["Ga", 0.9991, 0.0001, 0.6185], ["Ga", 0.1653, 0.3295, 0.6161], ["Ga", 0.3279, 0.6608, 0.6203], ["Ga", 0.3316, 0.1623, 0.6183], ["Ga", 0.4976, 0.4976, 0.6176], ["Ga", 0.6651, 0.8321, 0.619], ["Ga", 0.5003, 0.9986, 0.6192], ["Ga", 0.6612, 0.3302, 0.6188], ["Ga", 0.833, 0.6673, 0.6187], ["Ga", 0.8341, 0.1691, 0.616], ["N", 0.1654, 0.6647, 0.6042], ["N", 0.3336, 0.9954, 0.6039], ["N", 0.1665, 0.1626, 0.6035], ["N", 0.3333, 0.5005, 0.6039], ["N", 0.4968, 0.829, 0.6057], ["N", 0.4978, 0.3317, 0.604], ["N", 0.6671, 0.6679, 0.6044], ["N", 0.8304, 0.9984, 0.6043], ["N", 0.6636, 0.1658, 0.6038], ["N", 0.8309, 0.4984, 0.6055], ["N", 0.9978, 0.8316, 0.6036], ["N", 0.9993, 0.334, 0.6027], ["Ga", 0.1668, 0.6663, 0.5612], ["Ga", 0.3338, 0.9995, 0.5611], ["Ga", 0.1668, 0.1658, 0.5609], ["Ga", 0.3337, 0.5009, 0.5611], ["Ga", 0.4992, 0.8325, 0.5618], ["Ga", 0.4997, 0.3331, 0.5611], ["Ga", 0.6671, 0.6673, 0.5612], ["Ga", 0.8329, 0.9993, 0.5611], ["Ga", 0.6656, 0.1665, 0.561], ["Ga", 0.833, 0.4998, 0.5617], ["Ga", 0.9996, 0.8331, 0.561], ["Ga", 1.0, 0.3339, 0.5604], ["N", 0.0, 0.5, 0.5467], ["N", 0.1667, 0.8333, 0.5467], ["N", 0.0, 0.0, 0.5467], ["N", 0.1667, 0.3333, 0.5467], ["N", 0.3333, 0.6667, 0.5467], ["N", 0.3333, 0.1667, 0.5467], ["N", 0.5, 0.5, 0.5467], ["N", 0.6667, 0.8333, 0.5467], ["N", 0.5, 0.0, 0.5467], ["N", 0.6667, 0.3333, 0.5467], ["N", 0.8333, 0.6667, 0.5467], ["N", 0.8333, 0.1667, 0.5467], ["Ga", 0.0, 0.5, 0.5036], ["Ga", 0.1667, 0.8333, 0.5036], ["Ga", 0.0, 0.0, 0.5036], ["Ga", 0.1667, 0.3333, 0.5036], ["Ga", 0.3333, 0.6667, 0.5036], ["Ga", 0.3333, 0.1667, 0.5036], ["Ga", 0.5, 0.5, 0.5036], ["Ga", 0.6667, 0.8333, 0.5036], ["Ga", 0.5, 0.0, 0.5036], ["Ga", 0.6667, 0.3333, 0.5036], ["Ga", 0.8333, 0.6667, 0.5036], ["Ga", 0.8333, 0.1667, 0.5036], ["N", 0.1667, 0.6667, 0.4895], ["N", 0.3333, 1.0, 0.4895], ["N", 0.1667, 0.1667, 0.4895], ["N", 0.3333, 0.5, 0.4895], ["N", 0.5, 0.8333, 0.4895], ["N", 0.5, 0.3333, 0.4895], ["N", 0.6667, 0.6667, 0.4895], ["N", 0.8333, 1.0, 0.4895], ["N", 0.6667, 0.1667, 0.4895], ["N", 0.8333, 0.5, 0.4895], ["N", 0.0, 0.8333, 0.4895], ["N", 1.0, 0.3333, 0.4895], ["Ga", 0.1667, 0.6667, 0.4464], ["Ga", 0.3333, 1.0, 0.4464], ["Ga", 0.1667, 0.1667, 0.4464], ["Ga", 0.3333, 0.5, 0.4464], ["Ga", 0.5, 0.8333, 0.4464], ["Ga", 0.5, 0.3333, 0.4464], ["Ga", 0.6667, 0.6667, 0.4464], ["Ga", 0.8333, 1.0, 0.4464], ["Ga", 0.6667, 0.1667, 0.4464], ["Ga", 0.8333, 0.5, 0.4464], ["Ga", 0.0, 0.8333, 0.4464], ["Ga", 1.0, 0.3333, 0.4464], ["N", 0.0, 0.5, 0.4323], ["N", 0.1667, 0.8333, 0.4323], ["N", 0.0, 0.0, 0.4323], ["N", 0.1667, 0.3333, 0.4323], ["N", 0.3333, 0.6667, 0.4323], ["N", 0.3333, 0.1667, 0.4323], ["N", 0.5, 0.5, 0.4323], ["N", 0.6667, 0.8333, 0.4323], ["N", 0.5, 0.0, 0.4323], ["N", 0.6667, 0.3333, 0.4323], ["N", 0.8333, 0.6667, 0.4323], ["N", 0.8333, 0.1667, 0.4323], ["Ga", 0.0, 0.5, 0.3892], ["Ga", 0.1667, 0.8333, 0.3892], ["Ga", 0.0, 0.0, 0.3892], ["Ga", 0.1667, 0.3333, 0.3892], ["Ga", 0.3333, 0.6667, 0.3892], ["Ga", 0.3333, 0.1667, 0.3892], ["Ga", 0.5, 0.5, 0.3892], ["Ga", 0.6667, 0.8333, 0.3892], ["Ga", 0.5, 0.0, 0.3892], ["Ga", 0.6667, 0.3333, 0.3892], ["Ga", 0.8333, 0.6667, 0.3892], ["Ga", 0.8333, 0.1667, 0.3892], ["N", 0.1667, 0.6667, 0.3751], ["N", 0.3333, 1.0, 0.3751], ["N", 0.1667, 0.1667, 0.3751], ["N", 0.3333, 0.5, 0.3751], ["N", 0.5, 0.8333, 0.3751], ["N", 0.5, 0.3333, 0.3751], ["N", 0.6667, 0.6667, 0.3751], ["N", 0.8333, 1.0, 0.3751], ["N", 0.6667, 0.1667, 0.3751], ["N", 0.8333, 0.5, 0.3751], ["N", 0.0, 0.8333, 0.3751], ["N", 1.0, 0.3333, 0.3751], ["H", 0.3333, 1.0, 0.3526], ["H", 0.1667, 0.1667, 0.3526], ["H", 0.3333, 0.5, 0.3526], ["H", 0.5, 0.8333, 0.3526], ["H", 0.6667, 0.6667, 0.3526], ["H", 0.6667, 0.1667, 0.3526], ["H", 0.8333, 0.5, 0.3526], ["H", 0.0, 0.8333, 0.3526], ["H", 1.0, 0.3333, 0.3526], ["Ga", 0.0034, 0.5054, 0.9971], ["Ga", 0.1746, 0.8413, 0.9992], ["Ga", 0.0026, 0.0054, 0.999], ["Ga", 0.172, 0.3337, 0.9985], ["Ga", 0.3318, 0.6663, 0.0008], ["Ga", 0.335, 0.1672, 0.0018], ["Ga", 0.5021, 0.5024, 0.0007], ["Ga", 0.6617, 0.8287, 0.0014], ["Ga", 0.5001, 0.9988, 0.0036], ["Ga", 0.6678, 0.3414, 0.9973], ["Ga", 0.8356, 0.6694, 0.9988], ["Ga", 0.8359, 0.1727, 0.001], ["N", 0.1665, 0.6712, 0.0134], ["N", 0.3354, 0.0026, 0.0157], ["N", 0.168, 0.1673, 0.0146], ["N", 0.3345, 0.4997, 0.0143], ["N", 0.4982, 0.8306, 0.016], ["N", 0.5028, 0.3363, 0.0141], ["N", 0.6703, 0.6674, 0.0142], ["N", 0.832, 0.0008, 0.0132], ["N", 0.6683, 0.1739, 0.0136], ["N", 0.8357, 0.5034, 0.0129], ["N", 0.0025, 0.8364, 0.0126], ["N", 0.0061, 0.3386, 0.0126], ["Ga", 0.1661, 0.6672, 0.0566], ["Ga", 0.3327, 0.9999, 0.058], ["Ga", 0.1666, 0.167, 0.0572], ["Ga", 0.3332, 0.4994, 0.0571], ["Ga", 0.4994, 0.8322, 0.0582], ["Ga", 0.5012, 0.3339, 0.0571], ["Ga", 0.6675, 0.6665, 0.0573], ["Ga", 0.8334, 0.0001, 0.0568], ["Ga", 0.6672, 0.1689, 0.057], ["Ga", 0.8337, 0.5004, 0.0562], ["Ga", 0.0003, 0.8336, 0.0563], ["Ga", 0.0019, 0.3352, 0.0564], ["N", 0.0, 0.5, 0.0713], ["N", 0.1667, 0.8333, 0.0713], ["N", 0.0, 0.0, 0.0713], ["N", 0.1667, 0.3333, 0.0713], ["N", 0.3333, 0.6667, 0.0713], ["N", 0.3333, 0.1667, 0.0713], ["N", 0.5, 0.5, 0.0713], ["N", 0.6667, 0.8333, 0.0713], ["N", 0.5, 0.0, 0.0713], ["N", 0.6667, 0.3333, 0.0713], ["N", 0.8333, 0.6667, 0.0713], ["N", 0.8333, 0.1667, 0.0713], ["Ga", 0.0, 0.5, 0.1144], ["Ga", 0.1667, 0.8333, 0.1144], ["Ga", 0.0, 0.0, 0.1144], ["Ga", 0.1667, 0.3333, 0.1144], ["Ga", 0.3333, 0.6667, 0.1144], ["Ga", 0.3333, 0.1667, 0.1144], ["Ga", 0.5, 0.5, 0.1144], ["Ga", 0.6667, 0.8333, 0.1144], ["Ga", 0.5, 0.0, 0.1144], ["Ga", 0.6667, 0.3333, 0.1144], ["Ga", 0.8333, 0.6667, 0.1144], ["Ga", 0.8333, 0.1667, 0.1144], ["N", 0.1667, 0.6667, 0.1285], ["N", 0.3333, 1.0, 0.1285], ["N", 0.1667, 0.1667, 0.1285], ["N", 0.3333, 0.5, 0.1285], ["N", 0.5, 0.8333, 0.1285], ["N", 0.5, 0.3333, 0.1285], ["N", 0.6667, 0.6667, 0.1285], ["N", 0.8333, 1.0, 0.1285], ["N", 0.6667, 0.1667, 0.1285], ["N", 0.8333, 0.5, 0.1285], ["N", 0.0, 0.8333, 0.1285], ["N", 1.0, 0.3333, 0.1285], ["Ga", 0.1667, 0.6667, 0.1716], ["Ga", 0.3333, 1.0, 0.1716], ["Ga", 0.1667, 0.1667, 0.1716], ["Ga", 0.3333, 0.5, 0.1716], ["Ga", 0.5, 0.8333, 0.1716], ["Ga", 0.5, 0.3333, 0.1716], ["Ga", 0.6667, 0.6667, 0.1716], ["Ga", 0.8333, 1.0, 0.1716], ["Ga", 0.6667, 0.1667, 0.1716], ["Ga", 0.8333, 0.5, 0.1716], ["Ga", 0.0, 0.8333, 0.1716], ["Ga", 1.0, 0.3333, 0.1716], ["N", 0.0, 0.5, 0.1857], ["N", 0.1667, 0.8333, 0.1857], ["N", 0.0, 0.0, 0.1857], ["N", 0.1667, 0.3333, 0.1857], ["N", 0.3333, 0.6667, 0.1857], ["N", 0.3333, 0.1667, 0.1857], ["N", 0.5, 0.5, 0.1857], ["N", 0.6667, 0.8333, 0.1857], ["N", 0.5, 0.0, 0.1857], ["N", 0.6667, 0.3333, 0.1857], ["N", 0.8333, 0.6667, 0.1857], ["N", 0.8333, 0.1667, 0.1857], ["Ga", 0.0, 0.5, 0.2288], ["Ga", 0.1667, 0.8333, 0.2288], ["Ga", 0.0, 0.0, 0.2288], ["Ga", 0.1667, 0.3333, 0.2288], ["Ga", 0.3333, 0.6667, 0.2288], ["Ga", 0.3333, 0.1667, 0.2288], ["Ga", 0.5, 0.5, 0.2288], ["Ga", 0.6667, 0.8333, 0.2288], ["Ga", 0.5, 0.0, 0.2288], ["Ga", 0.6667, 0.3333, 0.2288], ["Ga", 0.8333, 0.6667, 0.2288], ["Ga", 0.8333, 0.1667, 0.2288], ["N", 0.1667, 0.6667, 0.2429], ["N", 0.3333, 1.0, 0.2429], ["N", 0.1667, 0.1667, 0.2429], ["N", 0.3333, 0.5, 0.2429], ["N", 0.5, 0.8333, 0.2429], ["N", 0.5, 0.3333, 0.2429], ["N", 0.6667, 0.6667, 0.2429], ["N", 0.8333, 1.0, 0.2429], ["N", 0.6667, 0.1667, 0.2429], ["N", 0.8333, 0.5, 0.2429], ["N", 0.0, 0.8333, 0.2429], ["N", 1.0, 0.3333, 0.2429], ["H", 0.3333, 1.0, 0.2654], ["H", 0.1667, 0.1667, 0.2654], ["H", 0.3333, 0.5, 0.2654], ["H", 0.5, 0.8333, 0.2654], ["H", 0.6667, 0.6667, 0.2654], ["H", 0.6667, 0.1667, 0.2654], ["H", 0.8333, 0.5, 0.2654], ["H", 0.0, 0.8333, 0.2654], ["H", 1.0, 0.3333, 0.2654], ["O", 0.9629, 0.323, 0.7058], ["O", 0.8486, 0.5117, 0.9107], ["Hf", 0.4095, 0.0514, 0.9331], ["O", 0.5084, 0.5057, 0.9595], ["O", 0.7031, 0.3201, 0.8324], ["Hf", 0.5728, 0.5708, 0.863], ["O", 0.3587, 0.1713, 0.9614], ["Zr", 0.479, 0.8675, 0.8686], ["O", 0.2409, 0.8203, 0.7631], ["O", 0.6401, 0.43, 0.8814], ["O", 0.1952, 0.6124, 0.7166], ["O", 0.2954, 0.4175, 0.711], ["O", 0.2628, 0.0965, 0.8585], ["O", 0.9995, 0.4926, 0.6595], ["Hf", 0.0025, 0.8515, 0.6843], ["O", 0.194, 0.883, 0.9583], ["O", 0.521, 0.9996, 0.6608], ["O", 0.1033, 0.9776, 0.7721], ["O", 0.6549, 0.3167, 0.6604], ["O", 0.8241, 0.7799, 0.7753], ["Zr", 0.1919, 0.2615, 0.8575], ["O", 0.8291, 0.0049, 0.9178], ["Zr", 0.3625, 0.3237, 0.9342], ["O", 0.0341, 0.5168, 0.8745], ["O", 0.6801, 0.3764, 0.9559], ["O", 0.5452, 0.0685, 0.8542], ["Hf", 0.6963, 0.5501, 0.9258], ["O", 0.6974, 0.1849, 0.7719], ["Hf", 0.8577, 0.9276, 0.8778], ["Hf", 0.9233, 0.7392, 0.8117], ["O", 0.9491, 0.8599, 0.8499], ["Zr", 0.102, 0.5737, 0.9168], ["O", 0.4429, 0.2162, 0.8205], ["O", 0.4943, 0.5174, 0.9085], ["O", 0.9885, 0.9811, 0.658], ["Hf", 0.104, 0.331, 0.792], ["O", 0.9346, 0.6265, 0.7726], ["Zr", 0.2542, 0.7752, 0.6885], ["O", 0.9764, 0.6033, 0.8303], ["O", 0.9999, 0.3438, 0.9196], ["O", 0.0122, 0.0118, 0.9583], ["Zr", 0.7768, 0.1698, 0.8476], ["Zr", 0.8039, 0.3208, 0.9287], ["O", 0.8247, 0.501, 0.7169], ["O", 0.1901, 0.3066, 0.9584], ["O", 0.0483, 0.9638, 0.9019], ["Zr", 0.1628, 0.4423, 0.6869], ["O", 0.8265, 0.1742, 0.6566], ["Hf", 0.021, 0.848, 0.9373], ["Hf", 0.7704, 0.6022, 0.746], ["O", 0.3777, 0.9617, 0.7084], ["O", 0.4914, 0.975, 0.9638], ["Zr", 0.9334, 0.9576, 0.7474], ["O", 0.1456, 0.8216, 0.658], ["Hf", 0.4938, 0.2312, 0.8631], ["Zr", 0.6549, 0.6584, 0.6822], ["O", 0.839, 0.6909, 0.9565], ["Zr", 0.8488, 0.2089, 0.744], ["O", 0.9848, 0.1444, 0.8746], ["Zr", 0.4049, 0.3786, 0.738], ["Zr", 0.8341, 0.3801, 0.6855], ["Hf", 0.4853, 0.153, 0.6857], ["O", 0.1384, 0.1757, 0.8169], ["Zr", 0.4479, 0.6592, 0.9319], ["O", 0.106, 0.7863, 0.714], ["O", 0.5342, 0.8503, 0.9107], ["O", 0.6618, 0.8333, 0.6626], ["O", 0.5206, 0.5177, 0.6575], ["O", 0.1761, 0.5631, 0.7941], ["O", 0.3548, 0.1425, 0.657], ["O", 0.1941, 0.4226, 0.8375], ["O", 0.6209, 0.8076, 0.9613], ["O", 0.34, 0.9454, 0.8966], ["Hf", 0.8301, 0.4786, 0.8616], ["O", 0.6103, 0.427, 0.7663], ["O", 0.3854, 0.111, 0.7721], ["O", 0.2132, 0.2693, 0.9041], ["O", 0.0775, 0.7469, 0.9059], ["O", 0.7421, 0.6064, 0.8363], ["O", 0.4339, 0.22, 0.9083], ["O", 0.8255, 0.172, 0.9599], ["O", 0.6198, 0.1317, 0.9219], ["O", 0.7948, 0.29, 0.8819], ["O", 0.0043, 0.3879, 0.7608], ["O", 0.5002, 0.6993, 0.8563], ["O", 0.3093, 0.6369, 0.9612], ["O", 0.2792, 0.3508, 0.7716], ["Zr", 0.2404, 0.0728, 0.8068], ["Zr", 0.1577, 0.8897, 0.8692], ["O", 0.7128, 0.9635, 0.8577], ["O", 0.6849, 0.1799, 0.7064], ["O", 0.829, 0.6802, 0.6606], ["O", 0.963, 0.138, 0.7669], ["O", 0.7454, 0.7154, 0.8973], ["Zr", 0.5847, 0.2595, 0.7882], ["Hf", 0.2459, 0.9779, 0.74], ["Hf", 0.6674, 0.9885, 0.9406], ["O", 0.8, 0.0157, 0.7212], ["O", 0.4132, 0.3782, 0.8559], ["O", 0.0874, 0.006, 0.7172], ["O", 0.1422, 0.8746, 0.8223], ["O", 0.1586, 0.3293, 0.6552], ["O", 0.2972, 0.648, 0.6614], ["Zr", 0.1082, 0.622, 0.757], ["O", 0.2803, 0.7807, 0.8522], ["O", 0.4016, 0.2099, 0.7191], ["O", 0.991, 0.5099, 0.9571], ["Zr", 0.707, 0.027, 0.6824], ["Zr", 0.1574, 0.5863, 0.8376], ["Zr", 0.0254, 0.1792, 0.9253], ["O", 0.9285, 0.2631, 0.8201], ["O", 0.8373, 0.7738, 0.7154], ["O", 0.5853, 0.5639, 0.7224], ["O", 0.2893, 0.6146, 0.904]]}, "definitions": "The barrier for holes is the channel's valence edge less the insulator's, and that for electrons is the insulator's conduction edge less the channel's. By our own rule, the glass's valence edge passes over one filled level for every 20 anions, which in oxides usually puts it 0.2 to 0.7 eV under the highest, and with nitrogen can put it further. Its conduction edge passes over up to as many empty levels that are spread over fewer than ten atoms.", "run_times": ["r²SCAN and HSE06 on the channel's crystal (4 atoms): 11 s on 16 vCPUs (Intel Xeon).", "melt, quench and vibrations of the glass with PET-MAD, 6 runs (99 atoms): 1,718 to 1,877 s each on 4 vCPUs (AMD EPYC).", "r²SCAN relaxation of the glass in the DFT code, 6 runs (99 atoms): 141 to 843 s each on 16 vCPUs (AMD EPYC, Intel Xeon).", "levels of the glass in the DFT code, once with HSE06 and twice with dielectric-dependent PBE0, 6 runs (99 atoms): 269 to 452 s each on 16 vCPUs (AMD EPYC).", "melt and quench of the insulator on the channel with PET-MAD, 10 runs (282 atoms): 961 to 1,487 s each on 16 vCPUs (AMD EPYC).", "r²SCAN relaxation of the stack in the DFT code, 10 runs (372 atoms): 324 to 933 s each on 16 vCPUs (Intel Xeon)."]}